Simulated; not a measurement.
{"series": "Mn adatoms at steps of Al", "what_changes": "the step", "about": "These values are gathered from the members' own records, and the series may have further members that aren't given here. A pair of members is compared in the methods that have both. The methods disagree on it if two put it in opposite orders, each by more than any stated margin, and it's otherwise too close to tell if one is within that margin. Signs are counted likewise. A percentage is null where the mean size is within the margin. Agreement between methods doesn't show that they're right.", "quantities": [{"quantity": "energy at the step's foot, from the terrace, in eV", "methods_and_checks": ["Plane-wave PAW in the DFT code. Sites and paths were searched on a learned potential that was corrected to each member's first method, and were converged in every semilocal one, while any hybrid's values are single points. The steps lie only four to six rows apart, and wider terraces weren't tried. That, the slab's thinness and its k-mesh can each move a small value by a large part of itself. It is negative where the step's foot binds the adatom more strongly than the terrace does. It wasn't checked against measurements."], "members": [{"member": "a B step (with a triangular microfacet) of Al(111)", "note": "Its own record lists a doubt, and the adatom is only metastable on the surface.", "r²SCAN+rVV10": -0.946, "PBEsol": -1.07, "RPBE": -0.899}, {"member": "a close-packed step of Al(100)", "note": "Its own record lists a doubt, and the adatom is only metastable on the surface.", "r²SCAN+rVV10": -0.366, "PBEsol": -0.332, "RPBE": -0.252}, {"member": "an A step (with a square microfacet) of Al(111)", "note": "Its own record lists a doubt, and the adatom is only metastable on the surface.", "r²SCAN+rVV10": -1.016, "PBEsol": -1.091, "RPBE": -0.898}], "agreement": {"margin": 0.02, "all methods": {"on_each_member's_sign": {"agree": 3, "disagree": 0}, "on_each_pair's_order": {"agree": 2, "disagree": 0, "too_close_to_tell": 1}}, "PBEsol against r²SCAN+rVV10": {"on_each_member's_sign": {"agree": 3, "disagree": 0}, "on_each_pair's_order": {"agree": 3, "disagree": 0}, "mean_difference": -0.055, "mean_absolute_difference_as_percent_of_the_mean_size": 10.0, "mean_absolute_difference_in_changes_between_members_as_percent_of_their_mean_size": 24.3}, "RPBE against r²SCAN+rVV10": {"on_each_member's_sign": {"agree": 3, "disagree": 0}, "on_each_pair's_order": {"agree": 2, "disagree": 0, "too_close_to_tell": 1}, "mean_difference": 0.093, "mean_absolute_difference_as_percent_of_the_mean_size": 12.0, "mean_absolute_difference_in_changes_between_members_as_percent_of_their_mean_size": 10.9}}}, {"quantity": "adsorption energy at the step's foot, in eV", "methods_and_checks": ["Plane-wave PAW in the DFT code. Sites and paths were searched on a learned potential that was corrected to each member's first method, and were converged in every semilocal one, while any hybrid's values are single points. The steps lie only four to six rows apart, and wider terraces weren't tried. That, the slab's thinness and its k-mesh can each move a small value by a large part of itself. An adsorption energy is from the clean slab and the free atom, and is negative where the atom binds. Against 26 measured adsorption energies of metal atoms, nearly all on metals, r²SCAN+rVV10's median error is 26% (0.53 eV; always guessing the measured median gives 15%), and it binds too strongly in 21. That misses our mark of 10%."], "members": [{"member": "a B step (with a triangular microfacet) of Al(111)", "note": "Its own record lists a doubt, and the adatom is only metastable on the surface.", "r²SCAN+rVV10": -2.978, "PBEsol": -3.543, "RPBE": -2.686}, {"member": "a close-packed step of Al(100)", "note": "Its own record lists a doubt, and the adatom is only metastable on the surface.", "r²SCAN+rVV10": -2.942, "PBEsol": -3.472, "RPBE": -2.615}, {"member": "an A step (with a square microfacet) of Al(111)", "note": "Its own record lists a doubt, and the adatom is only metastable on the surface.", "r²SCAN+rVV10": -3.102, "PBEsol": -3.617, "RPBE": -2.735}], "agreement": {"margin": 0.02, "all methods": {"on_each_member's_sign": {"agree": 3, "disagree": 0}, "on_each_pair's_order": {"agree": 3, "disagree": 0}}, "PBEsol against r²SCAN+rVV10": {"on_each_member's_sign": {"agree": 3, "disagree": 0}, "on_each_pair's_order": {"agree": 3, "disagree": 0}, "mean_difference": -0.537, "mean_absolute_difference_as_percent_of_the_mean_size": 17.8, "mean_absolute_difference_in_changes_between_members_as_percent_of_their_mean_size": 31.2}, "RPBE against r²SCAN+rVV10": {"on_each_member's_sign": {"agree": 3, "disagree": 0}, "on_each_pair's_order": {"agree": 3, "disagree": 0}, "mean_difference": 0.329, "mean_absolute_difference_as_percent_of_the_mean_size": 10.9, "mean_absolute_difference_in_changes_between_members_as_percent_of_their_mean_size": 46.9}}}, {"quantity": "barrier for hopping along the step's foot, in eV", "methods_and_checks": ["Plane-wave PAW in the DFT code. Sites and paths were searched on a learned potential that was corrected to each member's first method, and were converged in every semilocal one, while any hybrid's values are single points. The steps lie only four to six rows apart, and wider terraces weren't tried. That, the slab's thinness and its k-mesh can each move a small value by a large part of itself. A barrier for hopping is the highest saddle on the lowest route that was found from the adatom's lowest site to a copy of it, less that site's energy. Against 5 measured barriers along steps, r²SCAN+rVV10's median error is 35% (0.27 eV), and against 10 measured Ehrlich–Schwoebel barriers it is 0.15 eV (120% of their mean size), with 0.68 eV the worst. PBEsol's are 39% and 136%, and RPBE's 30% and 98%. Always guessing the median measured value would err by 18% and 0.05 eV (44%), so both miss our marks. It was noticed afterwards that one measured descent probably counts from a trap at the step's brink. Counted so, r²SCAN+rVV10's median error falls to 0.10 eV (85%), which still misses. Real steps have kinks, at which descent can be easier."], "members": [{"member": "a close-packed step of Al(100)", "note": "Its own record lists a doubt, and the adatom is only metastable on the surface.", "r²SCAN+rVV10": 0.343, "PBEsol": 0.445, "RPBE": 0.359}, {"member": "an A step (with a square microfacet) of Al(111)", "note": "Its own record lists a doubt, and the adatom is only metastable on the surface.", "r²SCAN+rVV10": 0.399, "PBEsol": 0.511, "RPBE": 0.42}], "agreement": {"margin": 0.02, "all methods": {"on_each_member's_sign": {"agree": 2, "disagree": 0}, "on_each_pair's_order": {"agree": 1, "disagree": 0}}, "PBEsol against r²SCAN+rVV10": {"on_each_member's_sign": {"agree": 2, "disagree": 0}, "on_each_pair's_order": {"agree": 1, "disagree": 0}, "mean_difference": 0.107, "mean_absolute_difference_as_percent_of_the_mean_size": 28.8, "mean_absolute_difference_in_changes_between_members_as_percent_of_their_mean_size": 17.9}, "RPBE against r²SCAN+rVV10": {"on_each_member's_sign": {"agree": 2, "disagree": 0}, "on_each_pair's_order": {"agree": 1, "disagree": 0}, "mean_difference": 0.0185, "mean_absolute_difference_as_percent_of_the_mean_size": 5.0, "mean_absolute_difference_in_changes_between_members_as_percent_of_their_mean_size": 8.9}}}, {"quantity": "Ehrlich–Schwoebel barrier, by a hop, in eV", "methods_and_checks": ["Plane-wave PAW in the DFT code. Sites and paths were searched on a learned potential that was corrected to each member's first method, and were converged in every semilocal one, while any hybrid's values are single points. The steps lie only four to six rows apart, and wider terraces weren't tried. That, the slab's thinness and its k-mesh can each move a small value by a large part of itself. An Ehrlich–Schwoebel barrier is the descent's saddle less that of the terrace's hop. Against 5 measured barriers along steps, r²SCAN+rVV10's median error is 35% (0.27 eV), and against 10 measured Ehrlich–Schwoebel barriers it is 0.15 eV (120% of their mean size), with 0.68 eV the worst. PBEsol's are 39% and 136%, and RPBE's 30% and 98%. Always guessing the median measured value would err by 18% and 0.05 eV (44%), so both miss our marks. It was noticed afterwards that one measured descent probably counts from a trap at the step's brink. Counted so, r²SCAN+rVV10's median error falls to 0.10 eV (85%), which still misses. Real steps have kinks, at which descent can be easier."], "members": [{"member": "a close-packed step of Al(100)", "note": "Its own record lists a doubt, and the adatom is only metastable on the surface.", "r²SCAN+rVV10": 0.213, "PBEsol": 0.276, "RPBE": 0.169}, {"member": "an A step (with a square microfacet) of Al(111)", "note": "Its own record lists a doubt, and the adatom is only metastable on the surface.", "r²SCAN+rVV10": 0.283, "PBEsol": 0.423, "RPBE": 0.275}], "agreement": {"margin": 0.02, "all methods": {"on_each_member's_sign": {"agree": 2, "disagree": 0}, "on_each_pair's_order": {"agree": 1, "disagree": 0}}, "PBEsol against r²SCAN+rVV10": {"on_each_member's_sign": {"agree": 2, "disagree": 0}, "on_each_pair's_order": {"agree": 1, "disagree": 0}, "mean_difference": 0.102, "mean_absolute_difference_as_percent_of_the_mean_size": 40.9, "mean_absolute_difference_in_changes_between_members_as_percent_of_their_mean_size": 110.0}, "RPBE against r²SCAN+rVV10": {"on_each_member's_sign": {"agree": 2, "disagree": 0}, "on_each_pair's_order": {"agree": 1, "disagree": 0}, "mean_difference": -0.026, "mean_absolute_difference_as_percent_of_the_mean_size": 10.5, "mean_absolute_difference_in_changes_between_members_as_percent_of_their_mean_size": 51.4}}}, {"quantity": "Ehrlich–Schwoebel barrier, by exchange, in eV", "methods_and_checks": ["Plane-wave PAW in the DFT code. Sites and paths were searched on a learned potential that was corrected to each member's first method, and were converged in every semilocal one, while any hybrid's values are single points. The steps lie only four to six rows apart, and wider terraces weren't tried. That, the slab's thinness and its k-mesh can each move a small value by a large part of itself. An Ehrlich–Schwoebel barrier is the descent's saddle less that of the terrace's hop. Against 5 measured barriers along steps, r²SCAN+rVV10's median error is 35% (0.27 eV), and against 10 measured Ehrlich–Schwoebel barriers it is 0.15 eV (120% of their mean size), with 0.68 eV the worst. PBEsol's are 39% and 136%, and RPBE's 30% and 98%. Always guessing the median measured value would err by 18% and 0.05 eV (44%), so both miss our marks. It was noticed afterwards that one measured descent probably counts from a trap at the step's brink. Counted so, r²SCAN+rVV10's median error falls to 0.10 eV (85%), which still misses. Real steps have kinks, at which descent can be easier."], "members": [{"member": "a close-packed step of Al(100)", "note": "Its own record lists a doubt, and the adatom is only metastable on the surface.", "r²SCAN+rVV10": -0.451, "PBEsol": -0.903, "RPBE": -0.641}, {"member": "an A step (with a square microfacet) of Al(111)", "note": "Its own record lists a doubt, and the adatom is only metastable on the surface.", "r²SCAN+rVV10": -0.08, "PBEsol": 0.002, "RPBE": -0.171}], "agreement": {"margin": 0.02, "all methods": {"on_each_member's_sign": {"agree": 1, "disagree": 0, "too_close_to_tell": 1}, "on_each_pair's_order": {"agree": 1, "disagree": 0}}, "PBEsol against r²SCAN+rVV10": {"on_each_member's_sign": {"agree": 1, "disagree": 0, "too_close_to_tell": 1}, "on_each_pair's_order": {"agree": 1, "disagree": 0}, "mean_difference": -0.185, "mean_absolute_difference_as_percent_of_the_mean_size": 100.6, "mean_absolute_difference_in_changes_between_members_as_percent_of_their_mean_size": 143.9}, "RPBE against r²SCAN+rVV10": {"on_each_member's_sign": {"agree": 2, "disagree": 0}, "on_each_pair's_order": {"agree": 1, "disagree": 0}, "mean_difference": -0.141, "mean_absolute_difference_as_percent_of_the_mean_size": 52.9, "mean_absolute_difference_in_changes_between_members_as_percent_of_their_mean_size": 26.7}}}]}